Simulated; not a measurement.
{"formula": "Ca2Co2GeC", "space_group": "Immm", "property": "orbital make-up of the electronic states", "method": {"name": "r²SCAN, with Löwdin's projections of the states", "program": "our DFT code", "known_error": "In our tests on 61 crystals, our DFT code and VASP agreed within 0.05 eV on a centre and 1 point on a share nine times in ten, but another choice of orbitals often changes a share by 10 to 60% of itself, and typically moves a centre by 0.1 eV, or by 0.3 for an early metal's d and 0.7 for a metal's p."}, "notes": ["Our DFT code projects the states on free atoms' orbitals, made orthogonal by Löwdin's method, and our own script averages over energy, so counts and shares are approximate.", "A shell's centre is the mean energy of the middle 80% of its filled states, over all its element's atoms, and its marks are the means around their 10% and 90% points. Its count includes its share of the bonds, so a formally empty shell has one too.", "Energies are from the Fermi level, and states are counted down to −12 eV, or −17 for Ge 4s, Ge 4p and C 2p. A shell may have gaps between its marks, so its centre is a mean and needn't be a level. Weight in a distant band can pull a mark far out, and the centre too.", "Densities of states are of both spins, and are converged to about 5%, except beside narrow peaks and in dips. Those at the Fermi level are averaged over about 0.1 eV, so beside a steep edge they take in its tail.", "The rest of the states lies in shells that aren't named, such as most elements' outer s, or in no orbital, as between the atoms. Most metals' empty p shells aren't projected on, so their neighbours' counts and shares take in part of that weight.", "The empty d shell of Ca is projected on for the shares, and not for the counts.", "The d shell of Ca is wide enough to take in part of the neighbours' states, so its weight at the Fermi level can be too high.", "The remaining notes are on the crystal's structure and ground state.", "r²SCAN puts the magnetic metals Cr, Fe and Co too low in energy beside many of their compounds, so one that has been made can seem unstable, most of all where that element is among its competing phases.", "r²SCAN can give a metal moments that are too large, or that the real one lacks, and can choose the wrong order."], "values": {"filled_shells": {"Co 3d": {"electrons_per_atom": 8.0, "centre_eV": -1.92, "lower_mark_eV": -4.0, "upper_mark_eV": -0.7}, "Ge 4s": {"electrons_per_atom": 1.6, "centre_eV": -9.0, "lower_mark_eV": -9.5, "upper_mark_eV": -5.8}, "Ge 4p": {"electrons_per_atom": 3.5, "centre_eV": -2.96, "lower_mark_eV": -4.6, "upper_mark_eV": -1.0}, "C 2p": {"electrons_per_atom": 3.7, "centre_eV": -3.24, "lower_mark_eV": -4.7, "upper_mark_eV": -0.9}}, "states_at_the_fermi_level_per_eV_per_atom": 0.18, "mean_states_per_eV_per_atom_in_ranges_from_the_fermi_level": {"−1.5 to 0 eV": 1.0, "−0.3 to 0 eV": 0.3, "0 to 0.3 eV": 0.23, "0 to 1.5 eV": 0.47}, "shares_at_the_fermi_level_percent": {"Co 3d": 50, "Ge 4p": 21, "Ca 3d": 13, "C 2p": 6, "Ge 4s": 1, "the rest": 9}, "states_at_the_fermi_level_per_eV_per_atom_of_its_element": {"Ca 3d": 0.07, "Co 3d": 0.27, "Ge 4s": 0.013, "Ge 4p": 0.23, "C 2p": 0.071}}, "structure": {"cell": {"a": 3.94, "b": 6.007, "c": 8.884}, "sites": [["Ca", "4i", 0, 0, 0.3129], ["Co", "4g", 0, 0.2079, 0], ["Ge", "2b", 0, 0.5, 0.5], ["C", "2d", 0.5, 0, 0.5]], "relaxed_in": "r²SCAN", "starting_structure": "a calculated one, made by putting other elements into a structure from the Materials Project or the Crystallography Open Database and relaxing it with the learned potential PET-OMat"}, "ground_state": {"method": "r²SCAN", "program": "our DFT code", "energy_above_hull_meV_per_atom": 66, "magnetic_order": "antiferromagnetic"}, "notes_on_the_results": {"notes": ["Within 1.5 eV of the Fermi level the density of states, per eV and atom and averaged over about 0.1 eV, is highest (1.92) at the lower end of that range. Within 1.5 eV of the Fermi level it is lowest (0.18) at +0.05 eV."]}, "run_times": {"this_property": ["Our DFT code, r²SCAN single point with density of states, 2 runs (12 atoms, 10×10×10 k-mesh, 18×18×18 k-mesh for the density of states, spin-polarised): 5.2 to 7.8 min each on 16 vCPUs (AMD EPYC).", "Of these, the runs added for the analysis of the shells (methods run: r²SCAN) used 82 vCPU-minutes.", "Of these, the runs added for the analysis of the Fermi level (methods run: r²SCAN) used 2.1 vCPU-hours.", "A calculation may also rest on runs that weren't added for it."]}}